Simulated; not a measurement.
{"formula": "(NH4)2S2O5", "space_group": "Pnma", "property": "spin–orbit splittings at the band edges", "method": {"name": "r²SCAN with spin–orbit coupling", "program": "dft", "known_error": "In our tests on 11 semiconductors with no atom heavier than tellurium, r²SCAN's split-off energies were typically 5% under the measured ones (in Carrier and Wei, arXiv:cond-mat/0403409), while its gaps are usually too narrow, and its spin splittings have had only one test against measurement (Sakano et al., arXiv:1205.3005)."}, "notes": ["The bands, and so the gap, were made self-consistent with spin–orbit coupling, with no atom moved.", "The crystal has an inversion, which with time reversal keeps every level twofold, so no band's spins are split.", "The remaining notes are on the crystal's structure and ground state.", "In a crystal of molecules, the gap in r²SCAN+rVV10 was typically 35 to 45% narrower than by G₀W₀ in our tests."], "structure": {"cell": {"a": 7.318, "b": 5.9, "c": 14.353}, "sites": [["N", "4c", 0.1794, 0.25, 0.0044], ["N", "4c", 0.1796, 0.25, 0.3125], ["H", "4c", 0.0927, 0.25, 0.0603], ["H", "4c", 0.2094, 0.25, 0.3829], ["H", "4c", 0.2985, 0.25, 0.2759], ["H", "4c", 0.3103, 0.25, 0.029], ["H", "8d", 0.1549, 0.1091, 0.9647], ["H", "8d", 0.1039, 0.1089, 0.2979], ["S", "4c", 0.1803, 0.25, 0.5915], ["S", "4c", 0.4126, 0.25, 0.6923], ["O", "4c", 0.2746, 0.25, 0.4999], ["O", "8d", -0.009, 0.5389, 0.1601], ["O", "8d", 0.0756, 0.0417, 0.6077]], "relaxed_in": "r²SCAN+rVV10", "starting_structure": "a measured one from the Crystallography Open Database"}, "values": {"r²SCAN_gap_without_the_coupling_eV": 4.0, "r²SCAN_gap_with_the_coupling_eV": 4.0, "valence_top_at": "Γ", "conduction_bottom_at": "Γ", "valence_spin_splitting_meV": 0, "valence_spin_splitting_coefficient_α_eV_Å": 0, "conduction_spin_splitting_meV": 0, "conduction_spin_splitting_coefficient_α_eV_Å": 0}, "ground_state": {"method": "r²SCAN+rVV10", "program": "dft", "energy_above_hull_meV_per_atom": 77, "magnetic_order": "none"}, "notes_on_the_results": {"notes": ["Without the coupling, the conduction edge at Γ has three levels within 151 meV. With it, the second pair of levels there lies 64 meV higher than the first, and the third 151 meV higher. The closest fit to one threefold level has a split-off energy of under 1 meV. That doesn't count as a value, since unrelated levels can fit so small an energy by chance.", "Without the coupling, the valence edge isn't a threefold level that lies clear of the other bands, so it gets no split-off energy.", "The remaining notes are on the crystal's structure and ground state.", "Its volume ends 5% smaller than in the measured structure from which it began. The calculation leaves out thermal and zero-point expansion."]}, "run_times": {"this_property": ["r²SCAN single point, 2 runs (68 atoms): 5 s (18 k-points) and 15 s (60 k-points) on 16 vCPUs.", "r²SCAN single point with band energies, 2 runs (68 atoms, 18 k-points): 13 s (bands at 8 k-points) and 23 s (bands at 36 k-points) on 16 vCPUs (Intel Xeon).", "r²SCAN+SOC single point with band energies (68 atoms, 18 k-points, with a search for the band edges over many further k-points): 56 s on 16 vCPUs (Intel Xeon).", "Together these used 30 vCPU-minutes."]}}